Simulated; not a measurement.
{"formula": "Sr3PtIn3Ge2", "space_group": "P-62m", "property": "electric field gradients and quadrupole couplings", "method": {"name": "r²SCAN", "program": "dft", "known_error": "In our tests on 74 crystals, 83 quadrupole couplings of various elements lay typically 10% from the measured ones, and within 25% four times in five, though small ones can be far off."}, "notes": ["Spin–orbit coupling is left out, which can move the gradients at and beside Pt and In. In our tests it moved some heavy elements' by next to nothing, and Bi's in Bi₂Se₃ by over half."], "caution": "Some of these results are doubtful; see the notes after them.", "values": {"sites": null}, "structure": {"cell": {"a": 7.558, "c": 4.606}, "sites": [["Sr", "3f", 0.4166, 0, 0], ["Pt", "1a", 0, 0, 0], ["In", "3g", 0.7621, 0, 0.5], ["Ge", "2d", "1/3", "2/3", 0.5]], "relaxed_in": "r²SCAN", "starting_structure": "a calculated one from the Alexandria database"}, "ground_state": {"method": "r²SCAN", "program": "dft", "energy_above_hull_meV_per_atom": 39, "magnetic_order": "none"}, "notes_on_the_results": {"notes": ["The gradients are for atoms at rest. Vzz is the tensor's principal value of largest size, in 10²¹ V/m², and η its asymmetry. None is given as a value, since a gradient at Pt didn't settle.", "The gradient at Pt didn't settle, since its Vzz of about −0.97 changes by 0.39 on a coarser mesh of k-points.", "Vzz at other sites: Sr −1.48, In −10.5, Ge −17.9.", "At another element's site that isn't called unsure, a coarser mesh of k-points may change the gradient by up to a quarter, or by 0.04 × 10²¹ V/m² where it is small."]}, "run_times": {"this_property": ["r²SCAN single point with electric field gradients (9 atoms, 2,178 k-points, 800 eV cutoff): 60 s on 16 vCPUs (AMD EPYC).", "r²SCAN single point with electric field gradients (9 atoms, 1,134 k-points, 800 eV cutoff): 2.2 min on 4 vCPUs (AMD EPYC).", "Together these used 25 vCPU-minutes."]}}